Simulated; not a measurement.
{"formula": "Sr3LaMn2Ti2O12", "space_group": "R-3m", "property": "electric field gradients and quadrupole couplings", "method": {"name": "r²SCAN+U (U = 1.7 eV on Mn and 1.4 eV on Ti)", "program": "dft", "known_error": "In our tests on 74 crystals, none a known magnet or with a U, 83 quadrupole couplings lay typically 10% from the measured ones, but small ones can be far off, and in four salts with nearly degenerate d orbitals Fe's Mössbauer splittings were mostly 1.6 to 3 times too large."}, "notes": ["The gradients are for atoms at rest. Vzz is the tensor's principal value of largest size. A coupling is the size of eQVzz/h, for the isotope's tabulated quadrupole moment Q (Stone, IAEA, INDC(NDS)-0833, 2021). A site's number counts its element's sites in the structure's order.", "The remaining notes are on the crystal's structure and ground state.", "In our tests on oxides, the gap in r²SCAN with a U missed measured ones by 0.5 eV on average, and was about as often too wide as too narrow.", "r²SCAN+U can choose the wrong magnetic order, or give one to a crystal that really has none."], "caution": "The crystal's structure or ground state is in some doubt; see the notes after the results.", "values": {"sites": {"Sr1": {"Vzz_1e21_V_per_m2": 1.78, "asymmetry": 0.61, "isotope": "87Sr", "quadrupole_coupling_size_MHz": 13.1, "highest_NQR_line_MHz": 2.12}, "Sr2": {"Vzz_1e21_V_per_m2": 0.31, "asymmetry": 0.1, "isotope": "87Sr", "quadrupole_coupling_size_MHz": 2.28, "highest_NQR_line_MHz": 0.38}, "La": {"Vzz_1e21_V_per_m2": -5.53, "asymmetry": 0.02, "isotope": "139La", "quadrupole_coupling_size_MHz": 27.5, "highest_NQR_line_MHz": 5.9}, "Mn": {"Vzz_1e21_V_per_m2": -3.08, "asymmetry": 0.16, "Vzz_axis": "towards a neighbouring O", "isotope": "55Mn", "quadrupole_coupling_size_MHz": 24.6, "highest_NQR_line_MHz": 7.33}, "Ti": {"Vzz_1e21_V_per_m2": -1.67, "asymmetry": 0.31, "isotope": "49Ti", "quadrupole_coupling_size_MHz": 9.95, "highest_NQR_line_MHz": 2.11}, "O1": {"Vzz_1e21_V_per_m2": 11.5, "asymmetry": 0.25, "isotope": "17O", "quadrupole_coupling_size_MHz": 7.1, "highest_NQR_line_MHz": 2.1}, "O2": {"Vzz_1e21_V_per_m2": 2.2, "asymmetry": 0.22, "isotope": "17O", "quadrupole_coupling_size_MHz": 1.36, "highest_NQR_line_MHz": 0.405}, "O3": {"Vzz_1e21_V_per_m2": 5.9, "asymmetry": 0.29, "isotope": "17O", "quadrupole_coupling_size_MHz": 3.65, "highest_NQR_line_MHz": 1.08}}}, "structure": {"cell": {"a": 5.497, "c": 26.894}, "sites": [["Sr", "3a", 0, 0, 0], ["Sr", "6c", 0, 0, 0.2489], ["La", "3b", 0, 0, 0.5], ["Mn", "6c", 0, 0, 0.1254], ["Ti", "6c", 0, 0, 0.3753], ["O", "9d", 0.5, 0, 0.5], ["O", "9e", 0.5, 0, 0], ["O", "18h", 0.1646, 0.8354, 0.5817]], "relaxed_in": "r²SCAN+U (U = 1.7 eV on Mn and 1.4 eV on Ti)", "starting_structure": "a calculated one from the Alexandria database"}, "ground_state": {"method": "r²SCAN+U", "program": "dft", "energy_above_hull_meV_per_atom": 16, "magnetic_order": "antiferromagnetic"}, "notes_on_the_results": {"notes": ["By Löwdin's projections, Mn's d orbitals hold 5.01 electrons, and dxy + dx²−y² − (dxz + dyz)/2 − dz² is −0.25, with z along the axis of Vzz. These counts move charge from anions to cations, so they compare only between sites with like neighbours, and to about 0.03 electron. A positive imbalance makes Vzz more positive, but uneven p orbitals, which aren't counted, often outweigh it.", "The gradients are those of the magnetic state, whose order, uneven filling of the orbitals or slight distortion can give a site a gradient or an asymmetry that the structure's symmetry forbids. Where it makes a site's atoms differ, the largest is given. Vzz runs from +8.5 to +11.5 at O1, from +1.76 to +2.20 at O2 and from +3.07 to +5.90 at O3. An NQR line leaves out the hyperfine field of that order, which would split it.", "The remaining notes are on the crystal's structure and ground state.", "Another structure of this formula, one from the Materials Project in space group P1, lies 5 meV per atom below the crystal.", "In its magnetic order, a distortion strains the crystal by up to 1.5% and shifts atoms by up to 0.10 Å, which is averaged out in the structure that is given."]}, "run_times": {"this_property": ["r²SCAN+U single point with electric field gradients (40 atoms, 105 k-points, spin-polarised): 41 s on 16 vCPUs (AMD EPYC).", "r²SCAN+U single point (40 atoms, 105 k-points, spin-polarised): 56 s on 16 vCPUs (AMD EPYC).", "Together these used 26 vCPU-minutes."]}}